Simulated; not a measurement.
{"formula": "Tl2Pu2HfSe6", "space_group": "C2/m", "property": "effective masses", "method": {"name": "r²SCAN+rVV10 without spin–orbit coupling or phonons, as the bare bands' conductivity masses, averaged over each edge's carriers at 300 K", "program": "The DFT code and BoltzTraP2 26.3.1", "known_error": "We have no test on magnets or on bands as narrow as its electrons', whose masses depend strongly on the functional, and whose real carriers often hop as small polarons."}, "notes": ["A carrier's mass is the harmonic mean over directions.", "The distance to the next band is the least at one k-point, among the states within 0.1 eV of the edge.", "A density-of-states mass is that of one band with both spins which would hold as many carriers.", "The moments are held in their order, which a real crystal may have lost at 300 K. Another order, even of nearly the same energy, can halve or double a heavy mass.", "In reality an actinide's 5f bands are much changed by spin–orbit coupling and by correlation, which are left out, so the figures for any edge that is made of them are only a rough guide.", "Coordinates of k are in the reciprocal axes of the conventional cell.", "The remaining notes are on the crystal's structure and ground state.", "A partly filled 5f shell has several states in r²SCAN, and a calculation can end in one that is up to 0.1 eV per atom above the lowest, with another gap and another ranking of the magnetic orders.", "r²SCAN puts the filled 5f levels of plutonium too high and the empty ones too low, so the real gap may be much wider than r²SCAN's.", "r²SCAN+rVV10 can choose the wrong magnetic order, or give one to a crystal that really has none."], "caution": "Some of these results are doubtful; see the notes after them.", "values": {"electron_mass_mₑ": 7.1, "electron_masses_by_direction_mₑ": {"at 15° from a": 5.2, "along b": 5.5, "at 15° from the normal to the ab plane": 20}, "electron_density_of_states_mass_mₑ": 5.2, "effective_density_of_conduction_states_at_300_K_per_cm3": 3e+20, "conduction_bottom_at": "Γ", "distance_to_the_next_conduction_band_of_its_spin_eV": 0.0, "distance_to_the_conduction_bottom_of_the_other_spin_eV": 0.71, "hole_mass_mₑ": 0.66, "hole_masses_by_direction_mₑ": {"at 2° from a": 0.29, "along b": 0.98, "at 2° from the normal to the ab plane": 16}, "hole_density_of_states_mass_mₑ": 0.82, "effective_density_of_valence_states_at_300_K_per_cm3": 1.9e+19, "valence_top_at": "zone-boundary point k = (0, 0, 0.5)", "distance_to_the_next_valence_band_of_its_spin_eV": 0.16, "distance_to_the_valence_top_of_the_other_spin_eV": 0.61}, "structure": {"cell": {"a": 7.175, "b": 12.236, "c": 7.987, "beta": 107.83}, "sites": [["Tl", "4g", 0, 0.1714, 0], ["Pu", "4h", 0, 0.3328, 0.5], ["Hf", "2c", 0, 0, 0.5], ["Se", "4i", 0.2378, 0, 0.2956], ["Se", "8j", 0.2265, 0.1544, 0.7037]], "relaxed_in": "r²SCAN+rVV10", "starting_structure": "a calculated one from the Alexandria database"}, "ground_state": {"method": "r²SCAN+rVV10", "program": "dft", "energy_above_hull_meV_per_atom": 28, "magnetic_order": "ferromagnetic", "kind_of_order_is_decided_in_this_method": false}, "notes_on_the_results": {"notes": ["HSE06 puts the conduction bottom at zone-boundary point k = (0, 1, 0), so the electrons' masses may differ from these.", "The gap of these bands, 0.51 eV, is well under HSE06's, 1.58, so a light band's mass is probably too light.", "The remaining notes are on the crystal's structure and ground state.", "The ground state's moments on plutonium are the spins alone, without the orbital moments that spin–orbit coupling brings. The real moments on plutonium, and their order, may be quite different, or they may vanish.", "The magnetic order is undecided, since the lowest states are too close to rank with confidence."]}, "run_times": {"this_property": ["r²SCAN+rVV10 single point with band energies, 6 runs (11 atoms, 192 k-points, spin-polarised): from 3.2 min (bands at 53 k-points) to 4.5 min (bands at 320 k-points) on 16 vCPUs (Intel Xeon), summing to 23 min.", "BoltzTraP2, band interpolation and Boltzmann transport (11 atoms, 9 bands, 782 irreducible k-points): 31 s on 4 vCPUs (Intel Xeon).", "Together these used 6.2 vCPU-hours."]}}